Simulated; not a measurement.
{"material": "amorphous Zn₆₆Si₂₂Ga₁₂ oxide", "nominal_atomic_percent": {"Ga": 5.26, "O": 56.14, "Si": 9.65, "Zn": 28.95}, "how_its_cells_were_made": "The learned potential PET-MAD-S 1.6 cooled 6 melts of about 99 atoms (starting temperature 3400 to 3900 K) at 75 to 86 K/ps, with its pressure corrected to DFT's, to 45% of their starting temperature, and then to 300 K in a few ps. VASP, in r²SCAN+rVV10 without spin, then relaxed each glass's atoms and volume at 0 K. Springs kept the hot anions from pairing. So fast a quench leaves more disorder than a real glass has, and the composition may really crystallise or unmix.", "cells": 6, "density": {"method": "The volume that VASP's r²SCAN+rVV10 gave after the learned potential's quench.", "known_error": "It was 4% from the measured density (root mean square) in 45 oxide glasses and dense films.", "g_per_cm3": 4.62}, "thermal_conductivity": {"method": "Calculated by the harmonic theory of Allen and Feldman, in r²SCAN+rVV10 without spin, by our plane-wave PAW DFT code. That relaxed each cell's atoms again at its volume, to 0.003 eV/Å, and found its force constants by perturbation theory, at 500 eV and Γ. They were interpolated to 4×4×4 wavevectors, with the long-ranged forces of the Born charges. A mode's diffusivity sums its couplings to the others by the heat flux, and we gave that sum's delta function a Gaussian's standard deviation of 1.1 to 1.2 meV, which is four spacings of the lower half of the modes. The modes have Bose–Einstein statistics, and the structure is frozen at every temperature. Anharmonicity, the long free paths of sound waves, any electrons' heat and a film's interfaces are left out.", "known_error": "It usually reads low, and it failed its check on films. For about 55 bulk oxide glasses at room temperature, it gave a median 0.8 of the measured value, and 0.65 to 1.1 for eight in ten. About a quarter of those were measured as diffusivities, which we multiplied by our own heat capacities. For 19 oxide and nitride films the median was 0.8 too, but that range was 0.5 to 1.6, and it predicted the changes between one laboratory's films no better than assuming none. In–Zn and In–Ga–Zn oxides read 0.45 to 0.75, and no oxide of Hf or Zr could be checked. Other temperatures are nearly unchecked, and the cold values can be much lower still, as Si₃N₄'s was at 100 K.", "numerical_tests": "In tests on three to fourteen oxide cells each, other k-points, a higher cutoff or HSE06 moved the value at 300 K by under 2%. Twice the atoms moved Al₂O₃'s by 2%, and SiO₂'s by −1 ± 8%. VASP's force constants, with our own sum, agreed within 3% in two cells.", "at_300_k_w_per_m_k": 0.683, "its_standard_error_over_the_cells": 0.01, "by_cell_at_300_k_w_per_m_k": {"1": 0.685, "2": 0.706, "3": 0.684, "4": 0.685, "5": 0.699, "6": 0.636}, "thermal_diffusivity_at_300_k_mm2_per_s": 0.277, "by_temperature_w_per_m_k": {"100 K": 0.421, "150 K": 0.532, "200 K": 0.602, "250 K": 0.649, "300 K": 0.683, "400 K": 0.725, "500 K": 0.749, "600 K": 0.763}}, "minimum_thermal_conductivity": {"method": "Cahill and Pohl's formula, for comparison, with the speeds of sound from Voigt's averages of VASP's r²SCAN+rVV10 elastic constants. For those a learned potential proposed how the ions follow a strain.", "known_error": "For about 75 oxides and nitrides, the value at 300 K was a median 1.0 times the measured one, and 0.7 to 1.6 for eight in ten. Such cells' Young's moduli average about a fifth under the measured ones, so the speeds are probably a tenth low.", "longitudinal_and_transverse_speeds_km_per_s": [5.35, 2.7], "at_300_k_w_per_m_k": 0.99, "at_high_temperature_w_per_m_k": 1.1}, "thermodynamics": {"method": "Our harmonic sums over the same r²SCAN+rVV10 modes of our DFT code, at constant volume.", "known_error": "They weren't checked against measurements. They leave out anharmonicity, expansion, the glass transition and the configurational entropy.", "heat_capacity_j_per_g_k": {"100 K": 0.242, "150 K": 0.346, "200 K": 0.426, "250 K": 0.487, "300 K": 0.534, "400 K": 0.597, "500 K": 0.635, "600 K": 0.659}, "vibrational_entropy_at_300_k_j_per_k_and_mole_of_atoms": 20.4, "zero_point_energy_mev_per_atom": 72.6}, "vibrations": {"method": "Our sums over the same harmonic r²SCAN+rVV10 modes and Allen–Feldman diffusivities of our DFT code, with the cells pooled. A participation ratio is 1 where all atoms share a mode's energy equally.", "known_error": "They weren't checked against measurements. In four cells of various glasses, VASP's wavenumbers agreed within about 5 cm⁻¹ (root mean square). So small a cell describes the lowest band poorly, and overstates a localised mode's participation ratio.", "columns": ["per cent of the modes", "their mean diffusivity in mm²/s", "per cent of the conductivity at 300 K", "their mean participation ratio at Γ", "per cent of the infrared intensity at Γ, by the Born charges of every cell"], "by_wavenumber_per_cm": {"0 to 100": [10.8, 0.51, 26.8, 0.28, 0.9], "100 to 200": [21.4, 0.374, 37.9, 0.35, 4.4], "200 to 300": [14.2, 0.245, 15.4, 0.37, 7.8], "300 to 400": [10.7, 0.142, 5.9, 0.27, 10.8], "400 to 500": [11.5, 0.152, 5.9, 0.24, 15.5], "500 to 600": [11.3, 0.16, 5.2, 0.21, 15.4], "600 to 700": [6.7, 0.107, 1.7, 0.11, 6.3], "700 to 800": [2.1, 0.033, 0.1, 0.05, 2.6], "800 to 900": [3.5, 0.059, 0.3, 0.08, 10.8], "900 to 1000": [5.0, 0.119, 0.7, 0.09, 16.0], "1000 to 1100": [2.3, 0.093, 0.2, 0.05, 7.6], "1100 to 1200": [0.5, 0.054, 0.0, 0.02, 2.0]}}, "dielectric_response": {"method": "Perturbation theory in r²SCAN+rVV10 by our DFT code, on a shifted 2×2×2 mesh, with the ions' part from the harmonic modes at Γ. One soft mode can dominate that part in a cell, so these are medians over every cell.", "known_error": "These weren't themselves checked against measurements. In 356 oxide cells both constants were a median 2% above those of a method in VASP, whose static constant erred by about 25% against measured oxides. That one was 1.6 to 1.8 times too high for five of nine films with much La or Zr, and only 0.4 to 0.6 of the four highest measured constants, those of Nb₂O₅, SrTa₂O₆, LaLuO₃ and a bismuth borate.", "electronic_dielectric_constant": 3.35, "static_dielectric_constant": 9.7, "mean_born_charges_e": {"Ga": 2.83, "O": -1.89, "Si": 3.2, "Zn": 2.08}}, "run_times": ["r²SCAN+rVV10 relaxation, perturbation theory with a field and Allen–Feldman sums in our DFT code, 6 runs (96 to 105 atoms): 447 to 691 s each on 16 vCPUs (AMD EPYC)."]}